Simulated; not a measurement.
{"formula": "FeP2TeO8", "space_group": "P-1", "property": "effective masses", "method": {"name": "r²SCAN+U without spin–orbit coupling or phonons, as the bare bands' conductivity masses, averaged over each edge's carriers at 300 K", "program": "The DFT code and BoltzTraP2 26.3.1"}, "notes": ["A carrier's mass is the harmonic mean over directions.", "The distance to the next band is the least at one k-point, among the states within 0.1 eV of the edge.", "Spin–orbit coupling on its heavy atoms can change the masses markedly.", "The moments are held in their order, which a real crystal may have lost at 300 K. Another order, even of nearly the same energy, can halve or double a heavy mass.", "Values are capped at 50 mₑ. A heavier mass is only rough, and the interpolation's noise can make it far too light.", "These masses can depend strongly on the U, and with the same U two codes differed by a quarter in one of our tests. Real carriers in such a crystal may hop as small polarons, which are left out.", "The remaining notes are on the crystal's structure and ground state.", "In our tests on oxides, the gap in r²SCAN with a U missed measured ones by 0.5 eV on average, and was about as often too wide as too narrow.", "r²SCAN+U can choose the wrong magnetic order, or give one to a crystal that really has none."], "caution": "Some of these results are doubtful; see the notes after them.", "values": {"electron_mass_mₑ": 2.4, "electron_masses_by_direction_mₑ": {"at 3° from the normal to the bc plane": 1.2, "at 13° from [011]": 2.9, "at 6° from [01−1]": 14}, "electron_density_of_states_mass_mₑ": 3.3, "effective_density_of_conduction_states_at_300_K_per_cm3": 1.5e+20, "distance_to_the_next_conduction_band_of_its_spin_eV": 0.03, "hole_mass_mₑ": "over 50", "hole_masses_by_direction_mₑ": {"at 5° from [101]": "over 50", "at 22° from [110]": "over 50", "at 29° from the normal to the bc plane": "over 50"}, "hole_density_of_states_mass_mₑ": 29, "effective_density_of_valence_states_at_300_K_per_cm3": 3.9e+21, "distance_to_the_next_valence_band_of_its_spin_eV": 0.01}, "structure": {"cell": {"a": 4.919, "b": 7.071, "c": 9.824, "alpha": 88.55, "beta": 82.3, "gamma": 88.82}, "sites": [["Fe", "2i", 0.0709, 0.1864, 0.2717], ["P", "2i", 0.1077, 0.7498, 0.3957], ["P", "2i", 0.3628, 0.7204, 0.9121], ["Te", "2i", 0.4121, 0.2822, 0.8037], ["O", "2i", 0.1101, 0.7498, 0.5479], ["O", "2i", 0.1812, 0.2902, 0.6373], ["O", "2i", 0.2153, 0.8826, 0.8491], ["O", "2i", 0.262, 0.5364, 0.8451], ["O", "2i", 0.2767, 0.6975, 0.0699], ["O", "2i", 0.2417, 0.9245, 0.3178], ["O", "2i", 0.3175, 0.5904, 0.3292], ["O", "2i", 0.3275, 0.2671, 0.1104]], "relaxed_in": "r²SCAN+U (U = 2.5 eV on Fe)", "starting_structure": "a calculated one from the Materials Project"}, "ground_state": {"method": "r²SCAN+U", "program": "dft", "energy_above_hull_meV_per_atom": 46, "magnetic_order": "antiferromagnetic"}, "notes_on_the_results": {"notes": ["Holes: 750 mₑ at 5° from [101], 1500 at 22° from [110] and 1900 at 29° from the normal to the bc plane, with a harmonic mean of 1200. Their density-of-states mass, with all bands and valleys, is 29.0 mₑ. At the edge's own wavevector, the next band of its spin lies 0.02 eV lower. Among the states within 0.1 eV of the edge, that vertical distance falls to about 0.01 eV.", "The magnetic cell is twice as large as the crystal's primitive cell. That folds the bands, so the next band can be the same one, brought from another wavevector.", "The remaining notes are on the crystal's structure and ground state.", "The crystal's relaxation moved far from the starting structure."], "on_the_method": {"known_error": "We have no test on magnets or on bands as narrow as its holes', whose masses depend strongly on the functional and the U, and whose real carriers often hop as small polarons."}}, "run_times": {"this_property": ["r²SCAN+U single point with band energies, 6 runs (48 atoms, 60 k-points, spin-polarised): from 58 s (bands at 1 k-point) to 6.4 min (bands at 320 k-points) on 16 vCPUs (AMD EPYC), summing to 25 min.", "BoltzTraP2, band interpolation and Boltzmann transport (48 atoms, 12 bands, 515 irreducible k-points): 6 s on 4 vCPUs (AMD EPYC).", "Together these used 6.6 vCPU-hours."]}}